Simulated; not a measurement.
{"formula": "Cu2MnGaSe4", "space_group": "I-4", "property": "phonon spectrum", "method": {"name": "harmonic phonons by finite displacements in r²SCAN", "program": "The DFT code for the forces and phonopy 4.13 for the interpolation, with our own scripts for the force constants and sums", "known_error": "In our tests on crystals that r²SCAN makes magnetic metals, the highest optical frequency at Γ, without any longitudinal shift, was typically 4% from the measured one and at worst 19% (12 crystals), but it gave a stable ferromagnet (hcp Co) a large imaginary mode in two programs."}, "notes": ["The force constants are from frozen waves at 4 distinct wavevectors, on a superlattice that is at least 11 Å across.", "The electrons are smeared by 0.15 eV, which weakens any anomaly that comes from the Fermi surface.", "The sums over the modes are given whether or not the crystal survives to each temperature, and leave out anharmonicity, thermal expansion, the electrons' part and the spins' part.", "The k-points can move a metal's low modes far: in our tests a denser mesh raised one by half in one metal, and made a large imaginary one real in another.", "An instability that the Fermi surface causes between the calculated wavevectors could be missed, as could a weak one to a uniform strain.", "The Debye temperature is that of a Debye spectrum with the same mean frequency, and can lie far from the usual one, which rests on the sound waves.", "The dispersion's lines are in the reciprocal axes of the conventional cell, and run from Γ up to the wave that doubles the primitive cell. A point with * is interpolated, which is least sure for the lowest branches, and can make a real mode imaginary.", "Wavevectors q are in the reciprocal axes of the conventional cell.", "The remaining notes are on the crystal's structure and ground state.", "Without a U, r²SCAN can turn an insulating sulfide or selenide with moments into a metal, as r²SCAN did GaV₄S₈ in our tests, though most such metals had no gap in HSE06 either.", "r²SCAN can give a metal moments that are too large, or that the real one lacks, and can choose the wrong order."], "caution": "The crystal's structure or ground state is in some doubt; see the notes after the results.", "values": {"has_imaginary_modes": false, "highest_frequency_cm-1": 239, "optical_frequencies_at_gamma_cm-1": [68, 68, 82, 87, 87, 91, 164, 164, 170, 179, 179, 190, 197, 197, 198, 230, 230, 235, 235, 235, 238], "frequencies_at_zone_boundary_cm-1": {"q = (1/2, 0, 1/2)": [49, 54, 61, 66, 74, 78, 90, 91, 116, 122, 152, 158, 177, 186, 193, 194, 198, 201, 228, 230, 235, 236, 237, 239], "q = (1/2, 1/2, 0)": [49, 52, 54, 54, 58, 61, 76, 92, 133, 141, 151, 156, 182, 190, 193, 195, 198, 204, 228, 231, 232, 234, 235, 238], "q = (0, 0, 1)": [52, 52, 62, 62, 71, 71, 73, 74, 105, 119, 168, 168, 183, 186, 193, 193, 194, 204, 231, 231, 234, 234, 235, 239]}, "dispersion_cm-1": {"(ζ, 0, 0)": {"ζ = 0": [0, 0, 0, 68, 68, 82, 87, 87, 91, 164, 164, 170, 179, 179, 190, 197, 197, 198, 230, 230, 235, 235, 235, 238], "ζ = 1/4*": [33, 34, 56, 64, 72, 81, 82, 88, 91, 154, 155, 172, 176, 183, 189, 195, 199, 200, 230, 232, 234, 235, 237, 238], "ζ = 1/2*": [51, 55, 59, 63, 80, 83, 85, 87, 108, 137, 138, 167, 173, 187, 192, 195, 198, 201, 228, 230, 235, 236, 238, 238], "ζ = 3/4*": [53, 56, 62, 63, 71, 74, 77, 81, 117, 123, 149, 167, 178, 189, 192, 194, 196, 202, 231, 231, 234, 234, 236, 238], "ζ = 1": [52, 52, 62, 62, 71, 71, 73, 74, 105, 119, 168, 168, 183, 186, 193, 193, 194, 204, 231, 231, 234, 234, 235, 239]}, "(ζ, ζ, 0)": {"ζ = 0": [0, 0, 0, 68, 68, 82, 87, 87, 91, 164, 164, 170, 179, 179, 190, 197, 197, 198, 230, 230, 235, 235, 235, 238], "ζ = 1/8*": [18, 24, 43, 68, 68, 81, 84, 88, 91, 158, 159, 173, 177, 182, 188, 196, 198, 200, 231, 232, 233, 234, 237, 238], "ζ = 1/4*": [34, 47, 60, 66, 73, 77, 82, 87, 92, 151, 155, 167, 178, 184, 191, 196, 198, 201, 231, 231, 233, 234, 237, 238], "ζ = 3/8*": [46, 53, 58, 62, 65, 65, 71, 94, 114, 150, 154, 156, 181, 188, 194, 195, 197, 202, 229, 232, 233, 234, 235, 238], "ζ = 1/2": [49, 52, 54, 54, 58, 61, 76, 92, 133, 141, 151, 156, 182, 190, 193, 195, 198, 204, 228, 231, 232, 234, 235, 238]}, "(0, 0, ζ)": {"ζ = 0": [0, 0, 0, 68, 68, 82, 87, 87, 91, 164, 164, 170, 179, 179, 190, 197, 197, 198, 230, 230, 235, 235, 235, 238], "ζ = 1/4*": [17, 17, 30, 68, 68, 81, 85, 85, 89, 165, 165, 169, 174, 181, 192, 196, 196, 200, 230, 230, 235, 235, 235, 238], "ζ = 1/2*": [32, 32, 58, 67, 67, 78, 80, 80, 83, 155, 166, 166, 177, 183, 194, 195, 195, 203, 230, 230, 235, 235, 235, 239], "ζ = 3/4*": [45, 45, 64, 64, 74, 74, 74, 77, 86, 136, 168, 168, 181, 185, 193, 193, 194, 204, 231, 231, 234, 234, 235, 239], "ζ = 1": [52, 52, 62, 62, 71, 71, 73, 74, 105, 119, 168, 168, 183, 186, 193, 193, 194, 204, 231, 231, 234, 234, 235, 239]}}, "density_of_states": {"bin_width_cm-1": 20, "percent_of_modes": [0, 2, 9, 16, 8, 1, 3, 8, 5, 19, 4, 25]}, "mean_frequency_cm-1": 152, "mean_frequency_by_element_cm-1": {"Cu": 130, "Mn": 172, "Ga": 167, "Se": 154}, "debye_temperature_of_the_mean_frequency_K": 291, "widest_gap_cm-1": 22, "branch_groups": [{"branches": 18, "range_cm-1": [0, 206], "kinetic_energy_percent": {"Se": 52, "Cu": 33}}, {"branches": 6, "range_cm-1": [228, 239], "kinetic_energy_percent": {"Se": 45, "Mn": 28, "Ga": 27}}], "zero_point_energy_meV_per_atom": 28.2, "vibrational_free_energy_meV_per_atom": {"50 K": 27, "100 K": 22, "200 K": 1, "298 K": -32, "600 K": -177, "1000 K": -428}, "vibrational_entropy_J_per_K_mol_atoms": {"50 K": 5.1, "100 K": 13.8, "200 K": 27.6, "298 K": 36.8, "600 K": 53.7, "1000 K": 66.4}, "isochoric_heat_capacity_J_per_K_mol_atoms": {"50 K": 8.6, "100 K": 16.7, "200 K": 22.2, "298 K": 23.7, "600 K": 24.6, "1000 K": 24.8}, "isochoric_specific_heat_at_298_K_J_per_g_K": 0.333, "mean_on_site_force_constant_N_per_m": {"Cu": 75, "Mn": 114, "Ga": 139, "Se": 132}, "rms_displacement_along_one_axis_at_298_K_Å": {"Cu": 0.126, "Mn": 0.116, "Ga": 0.108, "Se": 0.106}, "rms_displacement_along_one_axis_at_0_K_Å": {"Cu": 0.052, "Mn": 0.05, "Ga": 0.045, "Se": 0.044}, "rms_displacement_by_axis_at_298_K_Å": {"Cu": {"c": 0.125, "perpendicular to c": 0.127}, "Mn": {"c": 0.112, "perpendicular to c": 0.118}, "Ga": {"c": 0.108, "perpendicular to c": 0.108}, "Se": {"c": 0.106, "perpendicular to c": 0.106}}}, "structure": {"cell": {"a": 5.594, "c": 11.277}, "sites": [["Cu", "2a", 0, 0, 0], ["Cu", "2c", 0, 0.5, 0.25], ["Mn", "2b", 0, 0, 0.5], ["Ga", "2d", 0, 0.5, 0.75], ["Se", "8g", 0.2413, 0.2446, 0.1272]], "relaxed_in": "r²SCAN", "starting_structure": "a calculated one from the Materials Project"}, "ground_state": {"method": "r²SCAN", "program": "dft", "energy_above_hull_meV_per_atom": 11, "magnetic_order": "ferromagnetic"}, "notes_on_the_results": {"notes": ["The zone's boundary is listed only where a wave doubles the cell. The softest mode there has 50% of its kinetic energy on Se, 32% on Cu and 13% on Ga. Cu moves furthest.", "The forces are those of its calculated ferromagnetic order at 0 K.", "The remaining notes are on the crystal's structure and ground state.", "The Mn ions lie on a symmetry axis and, by a rough count from the net moment, may have their d level partly filled. Uniform strains that split it led to no clearly lower state, but no run started from a Jahn–Teller distortion that alternates from ion to ion. So r²SCAN could have missed a gap that needs such a distortion, or an order of the orbitals or charges."]}, "run_times": {"this_property": ["r²SCAN single point, 59 runs (spin-polarised): from 29 s (8 atoms, 600 k-points) to 3.8 min (16 atoms, 300 k-points) on 16 vCPUs (AMD EPYC), summing to 2.0 h.", "phonopy, phonon spectrum and thermal properties from given force constants (8 atoms): 2 s on 4 vCPUs (AMD EPYC).", "phonopy, phonon density of states from given force constants (8 atoms): 2 s on 4 vCPUs (AMD EPYC).", "phonopy, phonon dispersion from given force constants (8 atoms): 1 s on 4 vCPUs (AMD EPYC).", "Together these used 31 vCPU-hours."]}}